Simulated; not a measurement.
{"formula": "ScZnSi", "space_group": "P6_3/mmc", "property": "orbital make-up of the electronic states", "method": {"name": "r²SCAN, with Löwdin's projections of the states", "program": "our DFT code", "known_error": "In our tests on 61 crystals, our DFT code and VASP agreed within 0.05 eV on a centre and 1 point on a share nine times in ten, but another choice of orbitals often changes a share by 10 to 60% of itself, and typically moves a centre by 0.1 eV, or by 0.3 for an early metal's d and 0.7 for a metal's p."}, "notes": ["Our DFT code projects the states on free atoms' orbitals, made orthogonal by Löwdin's method, and our own script averages over energy, so counts and shares are approximate.", "A shell's centre is the mean energy of the middle 80% of its filled states, over all its element's atoms, and its marks are the means around their 10% and 90% points. Its count includes its share of the bonds, so a formally empty shell has one too.", "In our tests against measurement (in arXiv:1505.05245 and arXiv:2007.11150), r²SCAN put the d states of Zn and Cd 1.6 to 3.2 eV too high.", "Energies are from the Fermi level, and states are counted down to −17 eV. A shell may have gaps between its marks, so its centre is a mean and needn't be a level. Weight in a distant band can pull a mark far out, and the centre too.", "Densities of states are of both spins, and are converged to about 5%, except beside narrow peaks and in dips. Those at the Fermi level are averaged over about 0.1 eV, so beside a steep edge they take in its tail.", "The rest of the states lies in shells that aren't named, such as most elements' outer s, or in no orbital, as between the atoms. Most metals' empty p shells aren't projected on, so their neighbours' counts and shares take in part of that weight.", "The d shell of Sc is wide enough to take in part of the neighbours' states, so its weight in the filled states and at the Fermi level can be too high."], "values": {"filled_shells": {"Sc 3d": {"electrons_per_atom": 2.2, "centre_eV": -2.18, "lower_mark_eV": -6.8, "upper_mark_eV": -0.2}, "Zn 3d": {"electrons_per_atom": 9.9, "centre_eV": -8.17, "lower_mark_eV": -8.6, "upper_mark_eV": -7.7}, "Si 3p": {"electrons_per_atom": 3.7, "centre_eV": -3.43, "lower_mark_eV": -6.9, "upper_mark_eV": -1.4}}, "states_at_the_fermi_level_per_eV_per_atom": 0.37, "mean_states_per_eV_per_atom_in_ranges_from_the_fermi_level": {"−1.5 to 0 eV": 0.35, "−0.3 to 0 eV": 0.44, "0 to 0.3 eV": 0.36, "0 to 1.5 eV": 0.4}, "shares_at_the_fermi_level_percent": {"Sc 3d": 68, "Si 3p": 11, "Zn 3d": 1, "the rest": 20}, "states_at_the_fermi_level_per_eV_per_atom_of_its_element": {"Sc 3d": 0.76, "Zn 3d": 0.011, "Si 3p": 0.13}}, "structure": {"cell": {"a": 4.12, "c": 6.734}, "sites": [["Sc", "2a", 0, 0, 0], ["Zn", "2c", "1/3", "2/3", 0.25], ["Si", "2d", "1/3", "2/3", 0.75]], "relaxed_in": "r²SCAN", "starting_structure": "a calculated one from the Alexandria database"}, "ground_state": {"method": "r²SCAN", "program": "our DFT code", "energy_above_hull_meV_per_atom": 29, "magnetic_order": "none"}, "notes_on_the_results": {"notes": ["Within 1.5 eV of the Fermi level the density of states, per eV and atom and averaged over about 0.1 eV, is highest (0.61) at the upper end of that range. Within 1.5 eV of the Fermi level it is lowest (0.23) at −1.00 eV.", "The remaining notes are on the crystal's structure and ground state.", "Another structure of this formula, one from Alexandria in space group Pnma, lies 17 meV per atom below the crystal."]}, "run_times": {"this_property": ["Our DFT code, r²SCAN single point with density of states (6 atoms, 600 k-points, 3,240-point k-mesh for the density of states): 30 s on 4 vCPUs (Intel Xeon)."]}}